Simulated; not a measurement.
{"formula": "Y3Ni", "space_group": "Pnma", "property": "a calculation that gave no result", "of": {"calculation": "magnetocrystalline anisotropy", "settings": {"functional": "r2SCAN", "self-consistent": false}}, "method": {"name": "magnetocrystalline anisotropy, for the crystal as relaxed in r²SCAN", "program": "dft"}, "caution": "The crystal's structure or ground state is in some doubt; see the notes after the results.", "structure": {"cell": {"a": 6.873, "b": 9.8, "c": 6.333}, "sites": [["Y", "4c", 0.0378, 0.25, 0.1462], ["Y", "8d", 0.1702, 0.0686, 0.6804], ["Ni", "4c", 0.3839, 0.25, 0.9436]], "relaxed_in": "r²SCAN", "starting_structure": "a calculated one from the Materials Project"}, "ground_state": {"method": "r²SCAN", "program": "dft", "energy_above_hull_meV_per_atom": 0, "magnetic_order": "ferromagnetic"}, "notes_on_the_results": {"notes": ["The anisotropy is not settled, since the spins' response to spin–orbit coupling could not be solved.", "The remaining notes are on the crystal's structure and ground state.", "DFT often gives a metal weak moments that the real one lacks, so this one's may not be real."]}, "run_times": {"this_calculation": ["r²SCAN single point with force-theorem magnetic anisotropy, stopped by an error (16 atoms, 96 k-points, spin-polarised): 2.6 min on 16 vCPUs (Intel Xeon)."]}}